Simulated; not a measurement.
{"conductor": "Mo (bcc)", "boundary": "Σ11 (332)[1-10] symmetric tilt boundary", "disorientation_deg": 50.5, "guest": "Sc", "series": ["The resistance that guests add to the Σ11 (332)[1-10] symmetric tilt boundary of Mo (bcc)", "The resistance that Sc adds to conductors' grain boundaries"], "method": "Landauer transmission at zero bias between two semi-infinite perfect crystals, from plane-wave PAW DFT in our DFT code, in r²SCAN, PBEsol and LAK (the meta-GGA of Lebeda, Aschebrock and Kümmel), all on one structure. The junction's potential comes from a slab of 72 atoms, with about 15 Å or more of each crystal, k-points that span 38 Å or more, a Gaussian smearing of 0.1 eV and no search for lower electronic states. Each crystal's potential comes from a bulk run of its own. The plane waves fade out smoothly around 450 eV in r²SCAN, 300 eV in PBEsol and 570 eV in LAK. The conductance per area, G, is averaged over the electrons' energies at 300 K, with the atoms at rest, and is summed over 1,449 inequivalent k-points in r²SCAN, which the program refined. With G₁ and G₂ the perfect crystals' ballistic conductances, the specific resistance is 1/G − (1/G₁ + 1/G₂)/2, a formula that takes the arriving electrons' directions to be randomised. 1 fΩ m² is 10⁻¹⁵ Ω m². Those sizes and methods are of the cell with 4.3 guests per nm². The clean boundary has the same cutoffs, in its own repeat.", "structure_found_by": "The clean boundary is flat, ordered and at 0 K. 5,443 trials on interatomic potentials, ranked by the learned potential PET-MAD, proposed its forms. r²SCAN relaxed the best in a periodic bicrystal, whose boundaries are about 13 Å apart, and this is the lowest that ended soundly, or the simplest that ties with it. It was then set between two perfect crystals at r²SCAN's lattice, which were held at the offset of that bicrystal's grains, and r²SCAN relaxed the 19 Å between them again, in a slab with about 7 Å or more of each. At 1.07 guests per nm², a learned potential proposed the guest's sites, r²SCAN relaxed 6 of them, and the lowest sound one was taken. Each denser cell starts from that site in a smaller repeat, with no new search, so it needn't be the lowest form at its coverage, and whether it would form wasn't calculated. Every cell was relaxed as a bicrystal with guests at one of its two boundaries, whose grains could part and slide, and then between perfect crystals as the clean one was. The guests are an ordered array, and not a random one. The dilute guest had no moment over 0.1 μB, so no cell has spin.", "tests": "On 15 ordered grain boundaries in 11 conductors, 25 Å of each crystal in the slab changed the resistance by at most 0.5%. Relaxing a region about 10 Å thicker around each of those boundaries changed its resistance by at most 2%. As a second code, SIESTA with TBtrans repeated 200 of our smaller ordered boundaries in PBEsol, on the same structures and by the same formula. Of those, 95 had a guest, and 183 were drawn at random. It gave no result on 2 more. Our DFT code's whole resistance differed from SIESTA's by a median 1.3%, and by at most 20%. In seven null tests, in which the guest was the host's own atom in a shaken supercell, the resistance came within 1.5% of the clean boundary's, and our margin for a real change is twice that. Without the refined run, what the guests add in the main method moved by a median 0.2% of the clean boundary's resistance, and by at most 3%, in 51 cells of 19 cases. A null test at copper's coherent twin was then 3.6% off, so without that run the margin is 7% at a boundary that reflects under a tenth.", "lab_check": "We found no usable measurement of what a known amount of an impurity adds to a boundary's resistance. On elemental metals' clean boundaries this method missed its lab check, as in earlier studies, since real polycrystals resisted up to several times as much.", "the_dilute_site": {"about": "In r²SCAN, PBEsol and RPBE, on r²SCAN's structures, scaled to each method's lattice, at a fixed length and at 0 K. A negative energy favours the boundary over the guest's lowest site in the bulk. In 20 tests, twice the area moved such an energy by about 0.04 eV on average (3 to 6% of the mean size), and by 0.2 eV at most. The lab check above isn't of these energies.", "sort": "in place of Mo", "distance_from_the_boundary's_plane_A": 0.68, "segregation_energy_eV": {"r²SCAN": -0.55, "PBEsol": -0.48, "RPBE": -0.52}}, "by_coverage": [{"guests_per_nm2": 1.07, "guests'_spacing_along_their_rows_and_between_those_A": [10.3, 9.0], "doubts": ["Some of these results are doubtful; see the notes after them."], "results": {"r²SCAN": {"specific_resistance_fOhm_m2": 0.897, "conductance_per_fOhm_m2": 0.5787, "perfect_crystal's_ballistic_conductance_per_fOhm_m2": 1.2, "percent_of_channels_reflected": 51.9, "program's_estimate_of_the_k_sum's_error_in_the_conductance_percent": 0.9}, "PBEsol": {"specific_resistance_fOhm_m2": 0.862, "conductance_per_fOhm_m2": 0.601, "perfect_crystal's_ballistic_conductance_per_fOhm_m2": 1.25, "percent_of_channels_reflected": 51.8, "program's_estimate_of_the_k_sum's_error_in_the_conductance_percent": 0.9}, "LAK": {"specific_resistance_fOhm_m2": 0.951, "conductance_per_fOhm_m2": 0.5509, "perfect_crystal's_ballistic_conductance_per_fOhm_m2": 1.16, "percent_of_channels_reflected": 52.4, "program's_estimate_of_the_k_sum's_error_in_the_conductance_percent": 0.8}}, "clean_boundary's_specific_resistance_fOhm_m2": {"r²SCAN": 0.914, "PBEsol": 0.885, "LAK": 0.957}, "added_resistance_fOhm_m2": {"r²SCAN": -0.017, "PBEsol": -0.023, "LAK": -0.006}, "added_as_percent_of_the_clean": {"r²SCAN": -2, "PBEsol": -3, "LAK": -1}, "agreement": "The change is within our margin of 3% in every method.", "in_r²SCAN": {"guest's_neighbours_within_1.25_times_its_shortest_bonds_A": {"Mo": [2.8, 2.8, 2.92, 2.92, 2.94, 2.94, 3.0, 3.08, 3.17, 3.19, 3.22, 3.33, 3.45, 3.45]}, "widening_over_the_clean_boundary_A": 0.02, "grains'_slide_from_the_start_A": 0.08, "largest_change_in_a_distance_under_3.5_A_from_the_start_A": 0.06, "guest's_Bader_charge_e": 1.44}, "notes_on_the_results": {"doubts": ["In r²SCAN and PBEsol and LAK this cell or the clean one lacks the second, refined self-consistent run, so their difference is less sure.", "In the transmission's longer slab r²SCAN leaves a force of 0.12 eV/Å on a relaxed atom."]}}, {"guests_per_nm2": 4.3, "guests'_spacing_along_their_rows_and_between_those_A": [4.5, 5.2], "doubts": ["Some of these results are doubtful; see the notes after them."], "results": {"r²SCAN": {"specific_resistance_fOhm_m2": 0.919, "conductance_per_fOhm_m2": 0.5717, "perfect_crystal's_ballistic_conductance_per_fOhm_m2": 1.2, "percent_of_channels_reflected": 52.5, "program's_estimate_of_the_k_sum's_error_in_the_conductance_percent": 0.7}, "PBEsol": {"specific_resistance_fOhm_m2": 0.878, "conductance_per_fOhm_m2": 0.5952, "perfect_crystal's_ballistic_conductance_per_fOhm_m2": 1.25, "percent_of_channels_reflected": 52.2, "program's_estimate_of_the_k_sum's_error_in_the_conductance_percent": 0.7}, "LAK": {"specific_resistance_fOhm_m2": 0.98, "conductance_per_fOhm_m2": 0.5419, "perfect_crystal's_ballistic_conductance_per_fOhm_m2": 1.16, "percent_of_channels_reflected": 53.1, "program's_estimate_of_the_k_sum's_error_in_the_conductance_percent": 0.7}}, "clean_boundary's_specific_resistance_fOhm_m2": {"r²SCAN": 0.914, "PBEsol": 0.885, "LAK": 0.957}, "added_resistance_fOhm_m2": {"r²SCAN": 0.005, "PBEsol": -0.008, "LAK": 0.023}, "added_as_percent_of_the_clean": {"r²SCAN": 0, "PBEsol": -1, "LAK": 2}, "agreement": "The change is within our margin of 3% in every method.", "in_r²SCAN": {"guest's_neighbours_within_1.25_times_its_shortest_bonds_A": {"Mo": [2.73, 2.73, 2.91, 2.91, 2.92, 2.92, 3.08, 3.08, 3.22, 3.23, 3.28, 3.28]}, "widening_over_the_clean_boundary_A": 0.1, "grains'_slide_from_the_start_A": 0.23, "largest_change_in_a_distance_under_3.5_A_from_the_start_A": 0.13, "guest's_Bader_charge_e": 1.42}, "notes_on_the_results": {"doubts": ["In r²SCAN and PBEsol and LAK this cell or the clean one lacks the second, refined self-consistent run, so their difference is less sure.", "In the transmission's longer slab r²SCAN leaves a force of 0.14 eV/Å on a relaxed atom."]}}], "the_boundary": {"about": "In r²SCAN, for the clean boundary in the periodic bicrystal. A bond joins atoms within 3.8 Å. An atom is disturbed if its neighbours lie, as a root mean square, over a tenth of the shortest bond from their places in either grain.", "lattice_constants_A": [3.151, 3.151, 3.151], "energy_J_m2": 1.934, "excess_volume_A3_per_A2": 0.22, "repeat's_area_A2": 23.3, "the_boundary's_plane_is": "a glide plane", "disturbed_atoms_per_nm2": 25.8, "net_bonds_missing_per_nm2": 0.0, "shortest_distances_A": {"bicrystal": {"Mo–Mo": 2.53}, "bulk": {"Mo–Mo": 2.73}}}, "structure_at_4.3_guests_per_nm2": {"guest's_place_among_the_atoms_between_counted_from_0": 13, "repeat_in_the_plane_A": [[4.4559, 0.0, 0.0], [0.0, 5.225, 0.0]], "lower_crystal": {"fills_the_heights_below_A": 3.472, "vectors_A": [[-4.4559, 0.0, 0.0], [0.0, -5.225, 0.0], [2.2279, -1.425, 0.6717]], "atoms_A": [["Mo", 2.249, 3.905, 6.495]]}, "atoms_between_A": [["Mo", 2.249, 4.374, 3.808], ["Mo", 0.021, 2.96, 4.493], ["Mo", 2.249, 1.529, 5.152], ["Mo", 0.021, 0.109, 5.818], ["Mo", 2.248, 3.908, 6.507], ["Mo", 0.02, 2.483, 7.158], ["Mo", 2.248, 1.053, 7.842], ["Mo", 0.02, 4.863, 8.493], ["Mo", 2.247, 3.428, 9.166], ["Mo", 0.019, 2.031, 9.844], ["Mo", 2.246, 0.522, 10.559], ["Mo", 0.017, 4.371, 11.07], ["Mo", 0.014, 1.439, 12.362], ["Sc", 2.243, 3.016, 12.371], ["Mo", 0.012, 4.378, 13.671], ["Mo", 2.24, 0.528, 14.184], ["Mo", 0.012, 2.034, 14.89], ["Mo", 2.24, 3.429, 15.568], ["Mo", 0.012, 4.866, 16.242], ["Mo", 2.24, 1.054, 16.893], ["Mo", 0.012, 2.485, 17.573], ["Mo", 2.24, 3.908, 18.23], ["Mo", 0.012, 0.113, 18.92], ["Mo", 2.239, 1.536, 19.582], ["Mo", 0.011, 2.961, 20.254], ["Mo", 2.239, 4.382, 20.933], ["Mo", 0.011, 0.582, 21.59], ["Mo", 2.239, 2.001, 22.268]], "upper_crystal": {"fills_the_heights_above_A": 22.608, "vectors_A": [[4.4559, 0.0, 0.0], [0.0, 5.225, 0.0], [-2.2279, 1.425, 0.6717]], "atoms_A": [["Mo", 2.239, 1.531, 19.585]]}}, "run_times": ["r²SCAN relaxation between two leads, in our DFT code, 2 runs (48 atoms): 47 to 193 s each on 16 vCPUs (AMD EPYC, AMD EPYC 9755).", "r²SCAN relaxation of a bicrystal and its third vector, in our DFT code (152 atoms): 26 s on one H100.", "r²SCAN relaxation of a bicrystal and its third vector, in our DFT code (152 atoms): 144 s on 32 vCPUs (AMD EPYC 9755).", "r²SCAN relaxation between two leads, in our DFT code (192 atoms): 683 s on 32 vCPUs (Intel Xeon).", "r²SCAN transmission in our DFT code (288 atoms): 633 s on one H100.", "PBEsol transmission in our DFT code (288 atoms): 497 s on one H100.", "LAK transmission in our DFT code (288 atoms): 632 s on one H100.", "r²SCAN transmission in our DFT code, 2 runs (72 atoms): 1,141 to 1,602 s each on 16 vCPUs (AMD EPYC, Intel Xeon 6975P-C).", "PBEsol transmission in our DFT code, 2 runs (72 atoms): 1,554 to 1,775 s each on 16 vCPUs (Intel Xeon).", "LAK transmission in our DFT code, 2 runs (72 atoms): 717 to 1,963 s each on 16 vCPUs (AMD EPYC).", "r²SCAN relaxation of a bicrystal and its third vector, in our DFT code, 2 runs (38 atoms): 36 to 145 s each on 16 vCPUs (AMD EPYC, AMD EPYC 9755)."]}